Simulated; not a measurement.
{"formula": "CaSc5In3", "space_group": "P6_3/mcm", "property": "relaxed structure and formation energy", "method": {"name": "r²SCAN", "program": "dft", "known_error": "On alloys and other crystals with few anions or none in our tests, it missed measured formation enthalpies by 0.05 eV per atom and volumes by 1.5% on average. Its competing phases and elements may have used any of our builds. Put on one zero, their energies agreed within 0.13 meV per atom in nine of ten, but about one magnetic run in fifty ended in another state."}, "notes": ["A learned potential took the relaxation's first steps, and DFT finished it. No distortion of lower symmetry was looked for, except any that an order of spins or orbitals brings, so the crystal may be unstable against one.", "The hull is built from a list of measured and predicted phases of these elements, in the same method. Most of those were relaxed by a learned potential and then loosely by DFT, which in a few left the potential's cell as it was.", "In our tests the cohesive energies of 22 transition metals missed by 0.4 eV per atom on average, and a compound carries its elements' errors in proportion.", "The states at the Fermi level are averaged over about 0.1 eV.", "A label such as Sc1 counts that element's sites, in the structure's order.", "The formation energy is relative to fcc Ca, hcp Sc (ferromagnetic in r²SCAN, unlike the real metal; the moments lower that metal by about 40 meV per Sc atom) and tetragonal In.", "Our list of phases has no other structure of this formula, so none was compared.", "r²SCAN can give a metal moments that are too large, or that the real one lacks, and can choose the wrong order."], "structure": {"cell": {"a": 8.814, "c": 6.436}, "sites": [["Ca", "2b", 0, 0, 0], ["Sc", "4d", "1/3", "2/3", 0], ["Sc", "6g", 0.3364, 0, 0.25], ["In", "6g", 0.6631, 0, 0.25]], "relaxed_in": "r²SCAN", "before_relaxation": {"source": "a calculated one from the Alexandria database", "space_group": "P6_3/mcm", "cell": {"a": 8.843, "c": 6.425}, "sites": [["Ca", "2b", 0, 0, 0], ["Sc", "4d", "1/3", "2/3", 0], ["Sc", "6g", 0.3369, 0, 0.25], ["In", "6g", 0.6633, 0, 0.25]]}}, "values": {"formation_energy_eV_per_atom": -0.438, "energy_above_hull_meV_per_atom": 37, "cohesive_energy_eV_per_atom": 3.71, "band_gap_eV": 0.0, "states_at_fermi_level_per_eV_per_atom": 0.67, "unenhanced_sommerfeld_coefficient_mJ_per_K2_per_mol_of_atoms": 1.58, "density_g_per_cm3": 4.67, "volume_Å3_per_atom": 24.06, "magnetic_order": "ferromagnetic", "kind_of_order_is_decided_in_this_method": true, "net_moment_μB_per_formula_unit": 1.84, "dimensions_of_bonding": 3, "is_polar": false, "nearest_neighbours_Å": {"Sc–In": 2.88, "Ca–Ca": 3.22, "Sc–Sc": 3.22}, "neighbours": {"Ca": "2 Ca at 3.22 Å, 6 Sc at 3.37 Å and 6 In at 3.38 Å", "Sc1": "8 Sc (2 at 3.22 and 6 at 3.34 Å) and 6 In at 3.34 Å", "Sc2": "5 In (1 at 2.88, 2 at 2.97 and 2 at 3.22 Å), 4 Sc at 3.34 Å and 2 Ca at 3.37 Å", "In": "9 Sc at 2.88 to 3.34 Å and 2 Ca at 3.38 Å"}, "lowest_mixture_of_other_formulas": [{"formula": "Sc2In", "space_group": "P6_3/mmc", "share_of_atoms": 0.833, "formation_energy_eV_per_atom": -0.477, "structure_is_from": "the Materials Project"}, {"formula": "Ca2In", "space_group": "Pnma", "share_of_atoms": 0.167, "formation_energy_eV_per_atom": -0.468, "structure_is_from": "the Materials Project"}], "energy_above_that_mixture_meV_per_atom": 37}, "run_times": {"relaxation_and_ground_state": ["The learned potential PET-MAD, first guess at the structure, which DFT may not use (18 atoms): 13 s on 4 vCPUs (Intel Xeon).", "r²SCAN single point, 2 runs (18 atoms): 12 s (150 k-points, light settings) and 15 s (36 k-points, spin-polarised) on 4 vCPUs (AMD EPYC).", "r²SCAN single point, 9 runs (18 atoms, spin-polarised): from 11 s to 84 s (both of those: 150 k-points, light settings) on 16 vCPUs (AMD EPYC), summing to 4.6 min.", "r²SCAN relaxation, 2 runs (18 atoms, 150 k-points, spin-polarised, 5 steps): 25 to 45 s each on 16 vCPUs (AMD EPYC).", "r²SCAN single point, 2 runs (18 atoms, 150 k-points, spin-polarised, light settings): 1.9 to 3.5 min each on 16 vCPUs (AMD EPYC).", "r²SCAN single point with band energies (18 atoms, 288 k-points, bands at 68 k-points, spin-polarised): 38 s on 16 vCPUs (AMD EPYC).", "Together these used 3.2 vCPU-hours."]}}